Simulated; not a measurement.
{"capacitor": "A film of wurtzite AlN (0001), 10 cation planes thick, at the polar bulk's lattice, between Ti-ended TiN(111) electrodes", "model": "It's a periodic stack at 0 K, which starts as one domain with abrupt, coherent interfaces, though the search may move their outermost anions. One slab of the electrode joins the film's top to the next image's bottom, which shorts the capacitor. The cell's area is 8.3 Å², each plane has 1 of the film's cations, and the electrodes are strained onto it. Unless a change is named, the film starts stoichiometric, in whole bilayers. Polarisation is counted from the flat, layered form's, so it points to the metal-polar face.", "method": "Plane-wave PAW DFT in VASP 6.6.1 at 520 eV, with 16 irreducible k-points, Gaussian smearing of 0.15 eV and no spin. For each face the learned potential PET-MAD proposed structures, from a basin-hopping search of the registry and the outermost atoms' places, at one orientation of the electrode. Where it found several low ones, they were ranked by three DFT steps each, in a film of 6 cation planes whose middle was held as in the bulk. The whole stack's atoms and its third cell vector were then relaxed in r²SCAN+rVV10, with PET-MAD proposing the steps. Every other method is a single point on that structure. A barrier is the distance from the Fermi level to the film's band edge, extrapolated to its outermost cations along the straight line of the electrostatic potential at its middle's atoms, whose slope is the field. In a polar (001) fluorite that line is fitted with a tail from each face, which falls to 31% a plane, so its field is the one that the middle would have without the faces' distortions. r²SCAN+rVV10's edges are those of a crystal that repeats the film's middle, on a Γ-centred mesh and without spin–orbit coupling. Each other method's edges are those, moved by its difference from r²SCAN+rVV10 in the bulk. r²SCAN+rVV10, PBEsol, LDA and RPBE, whose gaps are too small, are each self-consistent in the whole stack, as is TASK, whose gap is wider. The values with HSE06's edges keep r²SCAN+rVV10's potential and Fermi level in the stack. The polarisation is the Berry phase of the crystal that repeats the middle, and the displacement field adds the electrons' response to the film's field, by PBEsol's optical permittivity. A layer's offset is null where it lacks a fifth or more of the bulk's anions. A contact is a pair within 1.2 times the sum of its covalent radii, and isn't a bond where anions lie between two metals.", "known_errors": "These ideal interfaces miss our marks against measured ones, which are rough, oxidised and full of defects. Our 52 barriers with HSE06's edges are a mean of 0.6 eV (28%) off, counting three that we couldn't calculate as wholly wrong, and their changes between electrodes 0.47 eV (94%), with 71% of signs right. In GaN the Fermi level always came out too near the valence band, by up to 1.2 eV. In our own tests, HSE06 in the whole stack differed from its edges alone by a mean of 0.15 eV, and by up to 0.7 (25%). An electrode twice as thick moved two stacks' barriers by up to 0.07 eV (3%), and Quantum ESPRESSO matched VASP's PBEsol barriers to a mean of 0.01 eV (under 1%). The barriers' changes on switching also miss our mark. Eight are a mean of 0.7 eV (130%) from measured ones, which is worse than guessing no change. SrRuO₃'s screening length on BaTiO₃ is 2.1 and 3.4 times two measured ones. An electrode twice as thick moved two stacks' changes by 0.05 eV (14 and 10%). Faces of nearly the same energy can have very different barriers, and the search can miss a lower one. Between HfO₂, Hf₀.₅Zr₀.₅O₂ and ZrO₂ on one electrode, beyond the usual shift between those films, 30% of the barriers differed by over 0.25 eV (14% of their mean), and the worst by 2.5 eV, which can reverse the change on switching. So such a difference may come from the face that was found, and not from the film or electrode.", "numerical_checks": "The relaxation took 5 DFT points, and left a largest force of 0.028 eV/Å. A single point with spin ended with moments of up to 0.34 µB, on Ti, and an energy 0.018 eV a cell lower. A finer k-mesh moves PBEsol's barriers by up to 0.004 eV (0.1% of its gap), and the voltage across the film from 0.311 to 0.319 V (by 2%). Spin moves r²SCAN+rVV10's barriers by up to 0.191 eV (3.9% of its gap), and the voltage across the film from 0.410 to 0.244 V (by 41%).", "the_film's_bulk": {"lattice": "stress-free", "atoms_in_its_cell": 4, "that_cell's_r²SCAN+rVV10_edges_A": [3.101, 3.101, 4.968], "angles_deg": [90.0, 90.0, 120.0], "gaps_eV": {"r²SCAN+rVV10": 4.93, "PBEsol": 4.22, "LDA": 4.32, "RPBE": 4.34, "TASK": 6.01, "HSE06": 5.67}, "the_polar_phase's_r²SCAN+rVV10_polarisation_across_the_film_uC_per_cm2": 135.2, "its_PBEsol_optical_permittivity": 4.7}, "the_electrodes": {"crystal": "rock-salt TiN", "face": "Ti-ended TiN(111)", "r²SCAN+rVV10_bulk_a_b_c_A": [4.222, 4.222, 4.222], "principal_strains_to_fit_the_film_percent": [3.9, 3.9], "atomic_planes": 7, "atoms_in_its_first_plane": {"Ti": 1}}, "on_switching": {"about": "The downward state is the upward one inverted. Each polarity has its own lowest interfaces, so these include any change in their bonding or registry, which a real electrode may not follow. The effective screening length is ε₀ times the barrier's change over the displacement field's, and is negative where that bonding outweighs the imperfect screening.", "either_electrode": {"electron_barrier_with_the_polarisation_pointing_away_less_towards_it_eV": {"r²SCAN+rVV10": -0.41, "PBEsol": -0.31, "LDA": -0.29, "RPBE": -0.37, "TASK": -0.57, "the_methods_agree_in_sign": "yes", "PBEsol_on_a_finer_k-mesh": -0.32, "r²SCAN+rVV10_with_spin": -0.24}, "r²SCAN+rVV10_effective_screening_length_A": -0.013}}, "polarised_upwards": {"outcome": "It stays polar, with 101% of the bulk's polarisation across its middle.", "between_the_outermost_cation_planes_A": 22.41, "barriers_at_the_bottom_and_top_eV": {"HSE06's edges on r²SCAN+rVV10's line-up": {"for_electrons": [2.2, 2.61], "for_holes": [3.48, 3.07]}, "r²SCAN+rVV10": {"for_electrons": [2.11, 2.52], "for_holes": [2.83, 2.42]}, "PBEsol": {"for_electrons": [1.81, 2.12], "for_holes": [2.42, 2.11]}, "LDA": {"for_electrons": [1.92, 2.21], "for_holes": [2.41, 2.12]}, "RPBE": {"for_electrons": [1.83, 2.2], "for_holes": [2.52, 2.15]}, "TASK": {"for_electrons": [2.71, 3.29], "for_holes": [3.31, 2.73]}, "PBEsol_on_a_finer_k-mesh": {"for_electrons": [1.8, 2.12], "for_holes": [2.43, 2.11]}, "r²SCAN+rVV10_with_spin": {"for_electrons": [2.3, 2.54], "for_holes": [2.64, 2.4]}}, "upward_field_in_the_film_MV_per_cm": {"r²SCAN+rVV10": 1.8, "PBEsol": 1.4, "LDA": 1.3, "RPBE": 1.6, "TASK": 2.5}, "r²SCAN+rVV10_in_the_middle": {"upward_polarisation_of_its_structure_at_no_field_uC_per_cm2": 135.9, "upward_displacement_field_uC_per_cm2": 136.7, "strain_across_the_film_percent": 0.0}, "r²SCAN+rVV10_cation_planes_from_the_bottom": {"height_A": [0.0, 2.48, 4.97, 7.45, 9.93, 12.42, 14.9, 17.39, 19.88, 22.41], "cations'_offset_above_their_layer's_anions_A": [0.58, 0.59, 0.59, 0.59, 0.59, 0.59, 0.59, 0.59, 0.59, 0.63], "that_offset_in_the_bulk_A": [0.59, 0.59, 0.59, 0.59, 0.59, 0.59, 0.59, 0.59, 0.59, 0.59], "states_at_the_Fermi_level_per_eV_and_cation": [0.026, 0.0015, 0.00022, 2e-05, 2e-06, 3.5e-06, 2.5e-05, 0.00015, 0.0014, 0.0037], "cations'_mean_Bader_charge_e": [2.39, 2.4, 2.4, 2.4, 2.4, 2.4, 2.4, 2.4, 2.4, 1.46]}, "r²SCAN+rVV10_interfaces": {"bottom": {"outermost_cations_to_the_electrode's_first_plane_A": 2.62, "that_plane's_buckling_A": 0.0, "outermost_non-metals'_heights_beyond_those_cations_A": {"N": [0.58]}, "contacts_from_the_film_to_the_electrode": [{"pair": "N–Ti", "per_nm2": 12.0, "shortest_and_mean_A": [2.03, 2.03]}, {"pair": "Al–Ti", "per_nm2": 36.0, "shortest_and_mean_A": [3.17, 3.17]}], "Bader_charge_of_the_electrode's_nearer_half_e_per_nm2": 5.34, "outermost_non-metals'_mean_Bader_charges_e": {"N": -2.27}, "search": "PET-MAD relaxed 192 structures, and DFT tried 3. In J/m² over the chosen one they had 0.00, 0.07, 0.13 in r²SCAN+rVV10, roughly, and 0.00, 0.03, 0.15 on PET-MAD."}, "top": {"outermost_cations_to_the_electrode's_first_plane_A": 2.26, "that_plane's_buckling_A": 0.0, "outermost_non-metals'_heights_beyond_those_cations_A": {"N": [-0.63]}, "contacts_from_the_film_to_the_electrode": [{"pair": "Al–Ti", "per_nm2": 36.0, "shortest_and_mean_A": [2.88, 2.88]}], "the_film_is_reconstructed_here": "Its outermost cations lie up to 1.8 Å from the bulk's sites.", "Bader_charge_of_the_electrode's_nearer_half_e_per_nm2": 4.58, "outermost_non-metals'_mean_Bader_charges_e": {"N": -2.41}, "search": "PET-MAD relaxed 192 structures, and DFT tried 2. In J/m² over the chosen one they had 0.00, 0.14 in r²SCAN+rVV10, roughly, and 0.00, 0.27 on PET-MAD."}}, "r²SCAN+rVV10_structure": {"formula": "Al10N13Ti4", "cell_A": [[3.101, 0.0, 0.0], [-1.55, 2.685, 0.0], [-0.007, 1.794, 34.242]], "atoms_x_y_z_A": "Ti 0.00 1.79 -4.87; N 3.10 0.00 -3.66; Ti 1.55 0.90 -2.62; N 1.55 0.90 -0.58; Al 0.00 0.00 0.00; N 0.00 0.00 1.89; Al 1.55 0.90 2.48; N 1.55 0.90 4.38; Al 0.00 0.01 4.97; N 0.00 0.00 6.86; Al 1.55 0.90 7.45; N 1.55 0.90 9.34; Al 0.00 0.00 9.93; N 1.55 2.69 11.83; Al 1.55 0.89 12.42; N 1.55 0.90 14.31; Al 0.00 0.00 14.90; N 0.00 0.00 16.80; Al 1.55 0.90 17.39; N 1.55 0.90 19.29; Al 0.00 0.00 19.88; N 0.00 0.00 21.78; Al 0.00 1.79 22.41; Ti -1.55 2.68 24.67; N 1.55 0.89 25.79; Ti 0.00 1.79 26.95; N 3.10 0.00 28.17"}}, "notes_on_the_results": {"doubts": ["In this stack, spin moves r²SCAN+rVV10's barriers by up to 0.191 eV (3.9% of its gap), and the voltage across the film from 0.410 to 0.244 V (by 41%)."]}, "run_times": ["r²SCAN+rVV10 relaxation of the film's bulk crystal in VASP (4 atoms): 126 s on 32 vCPUs (AMD EPYC).", "r²SCAN+rVV10, PBEsol, LDA, RPBE, TASK band edges of the film's bulk crystal in VASP (4 atoms): 22 s on 32 vCPUs (AMD EPYC).", "HSE06 band edges of the film's bulk crystal in VASP (4 atoms): 49 s on 32 vCPUs (AMD EPYC).", "r²SCAN+rVV10 Berry phases and PBEsol optical permittivity of the film's bulk crystal in VASP (4 atoms): 206 s on 32 vCPUs (Intel Xeon).", "r²SCAN+rVV10 relaxation of an electrode's bulk crystal in VASP (8 atoms): 752 s on 16 vCPUs (AMD EPYC).", "search for an interface's structure with the learned potential PET-MAD, 2 runs (15 atoms): 55 to 58 s each on 32 vCPUs (AMD EPYC, Intel Xeon).", "first relaxation of a capacitor with the learned potential PET-MAD, 5 runs (19 to 27 atoms): 12 to 20 s each on 8 vCPUs (AMD EPYC, Intel Xeon).", "r²SCAN+rVV10 relaxation of a capacitor in VASP, with steps from PET-MAD, 5 runs (19 to 27 atoms): 182 to 464 s each on 32 vCPUs (AMD EPYC, Intel Xeon).", "r²SCAN+rVV10 single point of a capacitor in VASP, with Bader charges by critic2 (27 atoms): 104 s on 32 vCPUs (Intel Xeon).", "PBEsol, LDA, RPBE single points of a capacitor in VASP (27 atoms): 136 s on 32 vCPUs (AMD EPYC).", "PBEsol single point of a capacitor in VASP (27 atoms): 120 s on 32 vCPUs (AMD EPYC).", "r²SCAN+rVV10 single point of a capacitor with spin in VASP (27 atoms): 259 s on 32 vCPUs (AMD EPYC).", "TASK single point of a capacitor in VASP (27 atoms): 161 s on 32 vCPUs (AMD EPYC).", "r²SCAN+rVV10 band edges and Berry phase of a crystal that repeats the film's middle in VASP (4 atoms): 46 s on 32 vCPUs (AMD EPYC)."]}